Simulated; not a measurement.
{"title": "The residual resistivity of amorphous Ru36Mo54N10", "composition, at.%": {"Ru": 35.7, "Mo": 54.3, "N": 10.0}, "series": ["The residual resistivity of amorphous Ru–Mo–N with Ru:Mo about 2:3", "The residual resistivity of amorphous Ru–Mo–N with about 10 at.% N"], "method": "The Kubo–Greenwood formula, summed by our own script on the levels and velocities of plane-wave PAW DFT in VASP 6.6.1, in r²SCAN, PBEsol and LDA, all on structures that PBEsol relaxed at 520 eV on 2×2×2 k-points. Each method has one self-consistent run on each cell, on 8 other inequivalent k-points, at 400 eV, with a Gaussian smearing of 0.1 eV and the PBE PAW datasets N, Mo and Ru. The runs have no spin, and no moments were tried. A periodic cell conducts perfectly by itself, so each one's conductivity, as a mean over directions, was summed with an added scattering rate η of 0.1 to 0.5 eV (a Lorentzian's half width), and fitted to 1/(ρ + aη) + cη. The result is the cells' mean ρ, and the extrapolation is our own. The atoms are at rest, so it leaves out phonons, as well as grain boundaries, surfaces, spin–orbit coupling and localisation beyond the cell.", "structures found by": "Three glasses of 140 atoms in a cube were quenched on the learned potential PET-MAD-XS, which has no spin, with every mass set to 40 u. Each random packing was held at 4200 K for 4 ps, cooled to 1260 K at a fixed volume, in 5 or 20 ps, and then further at zero pressure. The learned potential PET-MAD relaxed its atoms, and PBEsol then relaxed those and its volume. That is a far faster quench than any real one, and a deposited film may be less dense, differently ordered, partly crystalline or of several phases.", "our tests": "We haven't tested the size of the glass's cell, or the speed of its quench.", "lab check": "This method missed its lab check on glasses. r²SCAN (or PBEsol, for one with moments) was off by a factor of 1.5 on average, where our limit for passing is 1.35, against the measured resistivities of 14 amorphous alloys of transition metals with Si, Al or N. It was too low for 12 of them, and sevenfold too low for the richest in Si. It also put two of Ti with Si in the wrong order, among three pairs that differ only in composition. All were of two elements, only one had N, and none had Cu, Ru, Rh, Ir, B, C, O or two transition metals.", "results": {"r²SCAN": {"the residual resistivity, in µΩ·cm": 117, "the same from each cell alone, µΩ·cm": [115, 116, 120], "the same from η of 0.2 to 0.6 eV, µΩ·cm": 116, "states at the Fermi level, per eV and atom": 0.76}, "PBEsol": {"the residual resistivity, in µΩ·cm": 112, "the same from each cell alone, µΩ·cm": [110, 111, 116], "the same from η of 0.2 to 0.6 eV, µΩ·cm": 111, "states at the Fermi level, per eV and atom": 0.81}, "LDA": {"the residual resistivity, in µΩ·cm": 111, "the same from each cell alone, µΩ·cm": [109, 110, 115], "the same from η of 0.2 to 0.6 eV, µΩ·cm": 110, "states at the Fermi level, per eV and atom": 0.82}}, "the methods' range, as % of their mean": 5, "each element's rough share of the states at the Fermi level within the atoms' spheres, in r²SCAN, %": {"Ru": 43, "Mo": 56, "N": 1}, "the relaxed cells, in PBEsol": {"density, g/cm³": 10.6, "shortest and typical distance from an atom of the first element to the nearest of the second, Å": {"N–N": [2.55, 3.15], "N–Ru": [1.97, 2.21], "N–Mo": [1.96, 2.02], "Ru–Ru": [2.42, 2.59], "Ru–Mo": [2.33, 2.54], "Mo–Mo": [2.38, 2.61]}}, "the first cell": {"vectors, Å": [[12.502, 0.0, 0.0], [0.0, 12.502, 0.0], [0.0, 0.0, 12.502]], "atoms, Å": [["N", 8.71, 2.58, 3.91], ["N", 3.4, 6.93, 9.53], ["N", 1.33, 0.14, 0.05], ["N", 1.53, 0.62, 9.47], ["N", 11.91, 7.09, 11.23], ["N", 3.71, 4.8, 0.56], ["N", 9.14, 11.29, 9.19], ["N", 5.01, 7.21, 3.68], ["N", 2.23, 5.0, 5.86], ["N", 1.31, 11.26, 5.38], ["N", 1.23, 3.15, 2.84], ["N", 9.91, 8.63, 11.79], ["N", 4.1, 3.21, 7.35], ["N", 6.9, 4.66, 5.17], ["Mo", 8.18, 5.01, 6.68], ["Mo", 7.17, 2.59, 5.25], ["Mo", 11.9, 12.04, 5.38], ["Mo", 0.34, 11.99, 10.83], ["Mo", 3.18, 5.81, 7.67], ["Mo", 5.59, 4.02, 0.44], ["Mo", 2.09, 3.29, 4.71], ["Mo", 7.22, 0.19, 6.42], ["Mo", 1.55, 1.68, 1.44], ["Mo", 3.82, 5.81, 4.73], ["Mo", 2.94, 11.88, 1.13], ["Mo", 2.15, 9.54, 2.4], ["Mo", 9.65, 12.18, 7.39], ["Mo", 6.85, 5.46, 11.1], ["Mo", 0.24, 11.01, 0.98], ["Mo", 8.13, 9.97, 5.94], ["Mo", 2.9, 3.3, 11.84], ["Mo", 3.11, 3.77, 2.28], ["Mo", 5.89, 12.07, 1.78], ["Mo", 4.39, 6.19, 2.01], ["Mo", 10.36, 5.96, 4.74], ["Mo", 7.59, 0.45, 9.56], ["Mo", 11.87, 7.72, 6.04], ["Mo", 3.15, 7.93, 0.57], ["Mo", 0.08, 0.24, 8.04], ["Mo", 8.92, 10.11, 10.88], ["Mo", 2.74, 0.85, 11.19], ["Mo", 12.34, 2.05, 3.84], ["Mo", 1.39, 7.31, 10.65], ["Mo", 2.06, 0.7, 5.86], ["Mo", 7.08, 9.88, 0.52], ["Mo", 5.31, 12.45, 11.81], ["Mo", 1.69, 6.82, 3.06], ["Mo", 11.51, 10.29, 3.14], ["Mo", 5.05, 12.49, 9.11], ["Mo", 0.05, 4.96, 5.72], ["Mo", 5.44, 6.56, 8.89], ["Mo", 9.28, 8.99, 8.44], ["Mo", 7.89, 6.01, 4.03], ["Mo", 10.42, 8.83, 1.29], ["Mo", 9.44, 1.35, 0.63], ["Mo", 11.8, 9.19, 11.29], ["Mo", 2.97, 10.21, 6.08], ["Mo", 3.98, 5.96, 11.34], ["Mo", 1.79, 5.68, 0.51], ["Mo", 8.92, 10.99, 1.98], ["Mo", 8.44, 7.37, 12.48], ["Mo", 8.01, 0.76, 3.23], ["Mo", 1.32, 11.97, 3.42], ["Mo", 9.11, 4.7, 12.2], ["Mo", 9.94, 7.1, 10.37], ["Mo", 10.65, 6.11, 7.77], ["Mo", 5.52, 10.28, 5.76], ["Mo", 4.39, 8.49, 10.56], ["Mo", 5.39, 2.31, 10.7], ["Mo", 5.57, 2.26, 2.84], ["Mo", 5.39, 4.59, 6.57], ["Mo", 10.2, 0.32, 10.42], ["Mo", 2.53, 8.37, 8.28], ["Mo", 11.79, 5.21, 10.45], ["Mo", 9.81, 1.45, 5.25], ["Mo", 8.28, 2.34, 7.8], ["Mo", 1.81, 7.13, 5.82], ["Mo", 8.23, 3.47, 2.18], ["Mo", 9.5, 8.69, 4.02], ["Mo", 0.08, 4.78, 2.66], ["Mo", 1.75, 4.58, 9.92], ["Mo", 10.7, 9.93, 6.43], ["Mo", 1.83, 3.56, 7.36], ["Mo", 3.05, 1.68, 8.48], ["Mo", 5.27, 8.85, 2.45], ["Mo", 0.48, 2.35, 10.11], ["Mo", 7.21, 10.69, 8.25], ["Mo", 11.46, 6.08, 0.51], ["Mo", 4.27, 4.04, 9.29], ["Mo", 6.51, 7.96, 4.82], ["Ru", 9.43, 4.36, 9.37], ["Ru", 10.61, 1.94, 8.49], ["Ru", 0.31, 3.7, 12.35], ["Ru", 4.46, 12.42, 6.66], ["Ru", 5.69, 0.28, 4.35], ["Ru", 7.99, 2.59, 10.7], ["Ru", 1.95, 9.84, 12.08], ["Ru", 10.52, 11.43, 0.04], ["Ru", 10.76, 3.47, 1.27], ["Ru", 9.64, 6.02, 2.16], ["Ru", 7.0, 10.46, 3.56], ["Ru", 7.87, 8.17, 2.32], ["Ru", 2.52, 11.66, 8.28], ["Ru", 10.17, 3.76, 6.44], ["Ru", 11.84, 8.32, 8.64], ["Ru", 11.03, 0.3, 2.61], ["Ru", 1.16, 9.86, 9.64], ["Ru", 3.31, 1.09, 3.43], ["Ru", 4.13, 10.95, 3.46], ["Ru", 6.71, 8.31, 7.5], ["Ru", 4.38, 2.32, 5.45], ["Ru", 0.58, 10.19, 7.18], ["Ru", 0.84, 9.33, 4.66], ["Ru", 10.62, 2.85, 11.12], ["Ru", 7.1, 5.68, 1.47], ["Ru", 7.87, 12.14, 12.16], ["Ru", 12.32, 2.1, 6.37], ["Ru", 8.9, 7.49, 6.31], ["Ru", 11.2, 10.74, 9.05], ["Ru", 11.77, 7.52, 3.18], ["Ru", 12.0, 3.94, 8.16], ["Ru", 0.53, 8.09, 0.89], ["Ru", 3.49, 10.89, 10.47], ["Ru", 6.88, 1.86, 0.6], ["Ru", 6.82, 4.28, 8.87], ["Ru", 7.09, 8.13, 10.37], ["Ru", 6.11, 10.5, 10.54], ["Ru", 5.82, 7.58, 0.16], ["Ru", 4.65, 9.97, 8.29], ["Ru", 3.54, 8.48, 4.28], ["Ru", 8.17, 6.54, 8.68], ["Ru", 10.38, 3.7, 3.85], ["Ru", 4.19, 1.62, 0.88], ["Ru", 5.75, 2.05, 7.77], ["Ru", 4.45, 7.77, 6.62], ["Ru", 5.7, 4.47, 3.57], ["Ru", 0.67, 6.28, 8.16], ["Ru", 9.47, 11.5, 4.51], ["Ru", 4.56, 10.04, 0.27], ["Ru", 11.94, 1.21, 0.1]]}, "notes_on_the_results": {"doubts": ["A glass began to crystallise in its first quench, and was cooled again faster."]}, "run_times": ["melting and quenching, on the learned potential PET-MAD-XS, 3 runs (140 atoms): 850 to 1,385 s each on 4 vCPUs (AMD EPYC, Intel Xeon).", "relaxations with the learned potential PET-MAD, and not DFT, 3 runs (140 atoms): 39 to 64 s each on 4 vCPUs (AMD EPYC).", "PBEsol relaxation, in VASP, 7 runs (140 atoms): 772 to 4,390 s each on 32 vCPUs (AMD EPYC, Intel Xeon).", "r²SCAN single point with optical matrix elements, in VASP, 3 runs (140 atoms): 1,138 to 3,277 s each on 32 vCPUs (AMD EPYC).", "PBEsol single point with optical matrix elements, in VASP, 3 runs (140 atoms): 1,053 to 2,387 s each on 32 vCPUs (AMD EPYC, Intel Xeon).", "LDA single point with optical matrix elements, in VASP, 3 runs (140 atoms): 823 to 1,203 s each on 32 vCPUs (AMD EPYC, Intel Xeon)."]}